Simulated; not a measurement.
{"formula": "ScMg2Co", "space_group": "P4mm", "property": "Bader charges", "method": {"name": "r²SCAN, with Bader's analysis of the density", "program": "our DFT code", "known_error": "In our tests on over 100 crystals, our DFT code's and VASP's mean charges of an element differed by 0.01 e in the median, and by about 0.3 e at most, in perchlorates, where our DFT code's match a calculation with all the electrons."}, "notes": ["Sites are numbered by element in the order of the structure's list, and are given only where an element's atoms differ by 0.05 e or more.", "A Bader charge is not an oxidation state: in a salt it's usually smaller, and in an alloy it also counts how the atoms share the space.", "Our own script averages the atoms' charges, and gives any maximum of the density on a bond between two like atoms of a non-metal or metalloid to those atoms.", "Electrons between the atoms, as in an electride, count as an atom's unless the density has a maximum there.", "The remaining notes are on the crystal's structure and ground state.", "r²SCAN puts the magnetic metals Cr, Fe and Co too low in energy beside many of their compounds, so one that has been made can seem unstable, most of all where that element is among its competing phases.", "r²SCAN can give a metal moments that are too large, or that the real one lacks, and can choose the wrong order."], "values": {"mean_charges_e": {"Sc": 1.28, "Mg": 0.55, "Co": -2.38}, "charges_of_unlike_sites_e": {"Mg1": 1.28, "Mg2": -0.18}, "mean_basin_volumes_Å3": {"Sc": 13.2, "Mg": 16.6, "Co": 30.0}}, "structure": {"cell": {"a": 3.164, "c": 7.632}, "sites": [["Sc", "1a", 0, 0, 0], ["Mg", "1a", 0, 0, 0.3884], ["Mg", "1b", 0.5, 0.5, 0.6817], ["Co", "1b", 0.5, 0.5, 0.1855]], "relaxed_in": "r²SCAN", "starting_structure": "a calculated one from the Alexandria database"}, "ground_state": {"method": "r²SCAN", "program": "our DFT code", "energy_above_hull_meV_per_atom": 76, "magnetic_order": "ferromagnetic"}, "run_times": {"this_property": ["Our DFT code, r²SCAN single point with Bader charges (4 atoms, 2,700 k-points, spin-polarised): 2.8 min on 4 vCPUs (Intel Xeon)."]}}